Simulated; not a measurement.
{"formula": "Sc2ZrInN", "space_group": "P4/mmm", "property": "Bader charges", "method": {"name": "r²SCAN, with Bader's analysis of the density", "program": "our DFT code", "known_error": "In our tests on over 100 crystals, our DFT code's and VASP's mean charges of an element differed by 0.01 e in the median, and by about 0.3 e at most, in perchlorates, where our DFT code's match a calculation with all the electrons."}, "notes": ["A Bader charge is not an oxidation state: in a salt it's usually smaller, and in an alloy it also counts how the atoms share the space.", "Our own script averages the atoms' charges, and gives any maximum of the density on a bond between two like atoms of a non-metal or metalloid to those atoms.", "Electrons between the atoms, as in an electride, count as an atom's unless the density has a maximum there."], "values": {"mean_charges_e": {"Sc": 1.45, "Zr": 1.25, "In": -2.07, "N": -2.09}, "mean_basin_volumes_Å3": {"Sc": 11.7, "Zr": 16.9, "In": 34.8, "N": 14.0}}, "structure": {"cell": {"a": 4.453, "c": 4.499}, "sites": [["Sc", "2e", 0, 0.5, 0.5], ["Zr", "1a", 0, 0, 0], ["In", "1c", 0.5, 0.5, 0], ["N", "1b", 0, 0, 0.5]], "relaxed_in": "r²SCAN", "starting_structure": "a calculated one from the Alexandria database"}, "ground_state": {"method": "r²SCAN", "program": "our DFT code", "energy_above_hull_meV_per_atom": 32, "magnetic_order": "none"}, "run_times": {"this_property": ["Our DFT code, r²SCAN single point with Bader charges (5 atoms, 972 k-points): 12 s on 4 vCPUs (AMD EPYC)."]}}